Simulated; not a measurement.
{"formula": "C6H16Cl2GeP2", "space_group": "C2/c", "property": "effective masses", "method": {"name": "r²SCAN+rVV10 without spin–orbit coupling or phonons, as the bare bands' conductivity masses, averaged over each edge's carriers at 300 K", "program": "The DFT code and BoltzTraP2 26.3.1"}, "notes": ["A carrier's mass is the harmonic mean over directions.", "The distance to the next band is the least at one k-point, among the states within 0.1 eV of the edge.", "Coordinates of k are in the reciprocal axes of the conventional cell.", "The remaining notes are on the crystal's structure and ground state.", "In a crystal of molecules, the gap in r²SCAN+rVV10 was typically 35 to 45% narrower than by G₀W₀ in our tests."], "caution": "Some of these results are doubtful; see the notes after them.", "values": {"electron_mass_mₑ": 1.6, "electron_masses_by_direction_mₑ": {"at 3° from c": 1.1, "at 3° from the normal to the bc plane": 1.7, "along b": 2.4}, "electron_density_of_states_mass_mₑ": 2.7, "effective_density_of_conduction_states_at_300_K_per_cm3": 1.1e+20, "conduction_bottom_at": "near k = (0.29, 0, 0.2)", "distance_to_the_next_conduction_band_eV": 0.1, "hole_mass_mₑ": 6.7, "hole_masses_by_direction_mₑ": {"along b": 4.1, "at 8° from the normal to the bc plane": 6.5, "at 8° from c": 20}, "hole_density_of_states_mass_mₑ": 7.8, "effective_density_of_valence_states_at_300_K_per_cm3": 5.5e+20, "valence_top_at": "near k = (0.08, 0, −0.33)", "distance_to_the_next_valence_band_eV": 0.0}, "structure": {"cell": {"a": 9.556, "b": 10.5, "c": 12.06, "beta": 111.23}, "sites": [["Ge", "4e", 0, 0.0139, 0.25], ["C", "8f", 0.0249, 0.2211, 0.0187], ["C", "8f", 0.0789, 0.3357, 0.2478], ["C", "8f", 0.1926, 0.3223, 0.7947], ["P", "8f", 0.109, 0.1902, 0.1759], ["H", "8f", 0.0402, 0.1381, 0.9699], ["H", "8f", 0.0818, 0.3039, 0.9994], ["H", "8f", 0.0941, 0.2418, 0.5055], ["H", "8f", 0.096, 0.4166, 0.1968], ["H", "8f", 0.1328, 0.344, 0.7011], ["H", "8f", 0.1644, 0.3403, 0.3375], ["H", "8f", 0.1536, 0.2318, 0.8179], ["H", "8f", 0.1755, 0.398, 0.8506], ["Cl", "8f", 0.2391, 0.0366, 0.4391]], "relaxed_in": "r²SCAN+rVV10", "starting_structure": "a measured one from the Crystallography Open Database"}, "ground_state": {"method": "r²SCAN+rVV10", "program": "dft", "energy_above_hull_meV_per_atom": 22, "magnetic_order": "none"}, "notes_on_the_results": {"on_the_method": {"known_error": "We have no test on crystals of molecules or on bands as narrow as its holes', whose masses depend strongly on the functional, and whose real carriers often hop as small polarons."}}, "run_times": {"this_property": ["r²SCAN+rVV10 single point with band energies, 7 runs (54 atoms, 24 k-points): from 7 s (bands at 2 k-points) to 77 s (bands at 222 k-points) on 16 vCPUs, summing to 4.3 min.", "BoltzTraP2, band interpolation and Boltzmann transport (54 atoms, 8 bands, 519 irreducible k-points): 21 s on 4 vCPUs (AMD EPYC).", "Together these used 70 vCPU-minutes."]}}